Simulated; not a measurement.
{"formula": "Mg4IrAu3", "space_group": "P4/mmm", "property": "orbital make-up of the electronic states", "method": {"name": "r²SCAN, with Löwdin's projections of the states", "program": "our DFT code", "known_error": "In our tests on 61 crystals, our DFT code and VASP agreed within 0.05 eV on a centre and 1 point on a share nine times in ten, but another choice of orbitals often changes a share by 10 to 60% of itself, and typically moves a centre by 0.1 eV, or by 0.3 for an early metal's d and 0.7 for a metal's p."}, "notes": ["Our DFT code projects the states on free atoms' orbitals, made orthogonal by Löwdin's method, and our own script averages over energy, so counts and shares are approximate.", "A shell's centre is the mean energy of the middle 80% of its filled states, over all its element's atoms, and its marks are the means around their 10% and 90% points. Its count includes its share of the bonds, so a formally empty shell has one too.", "Energies are from the Fermi level, and states are counted down to −12 eV. A shell may have gaps between its marks, so its centre is a mean and needn't be a level. Weight in a distant band can pull a mark far out, and the centre too.", "Densities of states are of both spins, and are converged to about 5%, except beside narrow peaks and in dips. Those at the Fermi level are averaged over about 0.1 eV, so beside a steep edge they take in its tail.", "These states are calculated without spin–orbit coupling, which would split Au 5d and Ir 5d."], "caution": "Some of these results are doubtful; see the notes after them.", "values": {"filled_shells": {"Ir 5d": {"electrons_per_atom": 8.6, "centre_eV": -2.15, "lower_mark_eV": -4.0, "upper_mark_eV": -1.0}, "Au 5d": {"electrons_per_atom": 9.8, "centre_eV": -5.05, "lower_mark_eV": -6.1, "upper_mark_eV": -3.8}}, "states_at_the_fermi_level_per_eV_per_atom": 0.25, "mean_states_per_eV_per_atom_in_ranges_from_the_fermi_level": {"−1.5 to 0 eV": 0.46, "−0.3 to 0 eV": 0.26, "0 to 0.3 eV": 0.24, "0 to 1.5 eV": 0.26}, "shares_at_the_fermi_level_percent": {"Ir 5d": 14, "Au 5d": 7, "the rest": 79}, "states_at_the_fermi_level_per_eV_per_atom_of_its_element": {"Ir 5d": 0.27, "Au 5d": 0.044}}, "structure": {"cell": {"a": 3.209, "c": 12.993}, "sites": [["Mg", "2g", 0, 0, 0.1112], ["Mg", "2g", 0, 0, 0.37], ["Ir", "1c", 0.5, 0.5, 0], ["Au", "1d", 0.5, 0.5, 0.5], ["Au", "2h", 0.5, 0.5, 0.2401]], "relaxed_in": "r²SCAN", "starting_structure": "a calculated one from the Alexandria database"}, "ground_state": {"method": "r²SCAN", "program": "our DFT code", "energy_above_hull_meV_per_atom": 6, "magnetic_order": "none"}, "notes_on_the_results": {"notes": ["Within 1.5 eV of the Fermi level the density of states, per eV and atom and averaged over about 0.1 eV, is highest (0.78) at −1.20 eV. It stays above half of that from −2.08 to −0.73 eV, which reaches beyond those 1.5 eV. Within 1.5 eV of the Fermi level it is lowest (0.23) at +0.40 eV.", "The rest of the states lies in shells that aren't named, such as most elements' outer s, or in no orbital, as between the atoms. At the Fermi level it is so large that the named shells are a poor description. Most metals' empty p shells aren't projected on, so their neighbours' counts and shares take in part of that weight."]}, "run_times": {"this_property": ["Our DFT code, r²SCAN single point with density of states (8 atoms, 363 k-points, 2,000-point k-mesh for the density of states): 38 s on 4 vCPUs (AMD EPYC)."]}}